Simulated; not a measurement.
{"formula": "SrCa8As6", "space_group": "R-3", "property": "point defect", "of": {"defect": "C on As's site"}, "method": {"name": "HSE06 supercell at one k-point, with the atoms held where r²SCAN+rVV10 left them after a search in PBEsol, and corrected for its size", "program": "VASP 6.6.1, with our DFT code for the band gap and the permittivities, and pydefect 0.10.1 for the correction"}, "notes": ["Charges from +1 to −1 were calculated, in a supercell of 60 atoms whose images lie 12.0 Å apart. There, at one mean-value k-point, away from Γ, VASP relaxed ten defect structures with PBEsol, and then, with r²SCAN+rVV10, the best at each charge that the defect held. A relaxation stops, often at its first step in the second functional, once it is predicted to gain under 4 meV more in the first or 8 meV in the second, and that gain is counted. One that runs out of steps may have up to 50 meV left. The size correction (after Kumagai and Oba) uses a static permittivity of 12.7 to 16.7 by axis.", "Each charge's spin was chosen at a k-point that splits degenerate levels, and in PBEsol unless another came close there, so a higher one may be the true one. Only the nearest neighbours are listed, so longer bonds may be left out.", "The remaining notes are on the crystal's structure and ground state.", "The gap in r²SCAN+rVV10 is typically 20 to 30% too narrow, by our tests."], "structure": {"cell": {"a": 8.282, "c": 21.805}, "sites": [["Sr", "3a", 0, 0, 0], ["Ca", "6c", 0, 0, 0.333], ["Ca", "18f", 0.0006, 0.335, 0.7816], ["As", "18f", 0.0008, 0.3375, 0.9224]], "relaxed_in": "r²SCAN+rVV10", "starting_structure": "a calculated one from the Alexandria database"}, "values": {"host_band_gap_eV": 2.05, "stable_charges": [1, 0, -1], "transition_levels": [{"charges": "+1/0", "above_valence_band_eV": 0.31, "below_conduction_band_eV": 1.74}, {"charges": "0/-1", "above_valence_band_eV": 1.01, "below_conduction_band_eV": 1.03}]}, "ground_state": {"method": "r²SCAN+rVV10", "program": "our DFT code", "energy_above_hull_meV_per_atom": 20, "magnetic_order": "none"}, "notes_on_the_results": {"notes": ["VASP then ran HSE06 on three of the defect's structures and on the perfect cell, with the atoms held. Those are the states that were stable in r²SCAN or might become so, and the hybrid hasn't tested any other charge. The valence-band top is the perfect cell's highest level, moved by r²SCAN's step from its k-point to the true top, and the gap of 2.0 eV is HSE06's by our DFT code.", "As the Fermi level rises through the gap, the defect's charge goes from +1 to 0, then −1. (+1/0) lies 0.31 eV above the valence-band top and 1.74 eV below the conduction-band bottom. (0/−1) lies 1.01 eV above the valence-band top and 1.03 eV below the conduction-band bottom.", "Counting from the valence-band top, the study from r²SCAN+rVV10's energies, in the same gap, has (+1/0) at 0.21 eV; (0/−1) at 0.94 eV.", "At a charge of −1, it has 4 Ca at 2.43 to 2.55 Å and 1 Sr at 3.20 Å, where As had 6 Ca at 2.86 to 3.23 Å and 1 Sr at 3.27 Å (of which 2 Ca are now 3.62 Å away), and lies 0.5 Å off the site. At a charge of 0, with one unpaired electron and 77% of the atoms' spin on one C, it has 4 Ca at 2.46 to 2.54 Å and 1 Sr at 3.35 Å, where As had 6 Ca at 2.86 to 3.23 Å and 1 Sr at 3.27 Å (of which 2 Ca are now 3.78 Å away), and lies 0.5 Å off the site. At a charge of +1, with two unpaired electrons and 77% of the atoms' spin on one C, it has 4 Ca at 2.52 to 2.67 Å, where As had 6 Ca at 2.86 to 3.23 Å and 1 Sr at 3.27 Å (of which 1 Sr is now 3.49 Å away and 2 Ca are now 3.93 to 3.96 Å away), and lies 0.6 Å off the site."], "on_the_method": {"known_error": "Only two deep acceptors' levels were checked, which were 0.06 and 0.13 eV deeper than measured."}}, "run_times": {"this_property": ["Our DFT code, r²SCAN single point, 2 runs (15 atoms): 11 s (3×3×3 k-mesh) and 18 s (98 k-points) on 4 vCPUs (AMD EPYC).", "Our DFT code, r²SCAN single point with band energies, 2 runs (15 atoms, 3×3×3 k-mesh): 10 s (bands at 31 k-points) and 11 s (bands at 44 k-points) on 16 vCPUs (AMD EPYC).", "Our DFT code, r²SCAN single point with band energies (15 atoms, 3×3×3 k-mesh, bands at 7 k-points): 15 s on 4 vCPUs (AMD EPYC).", "Our DFT code, HSE06 single point with band energies (15 atoms, 3×3×3 k-mesh, bands at 4 k-points): 1.8 min on 16 vCPUs (AMD EPYC).", "Our DFT code, r²SCAN single point with band energies (15 atoms, 4×4×4 k-mesh, bands at 4 k-points): 9 s on 4 vCPUs (AMD EPYC).", "Our DFT code, r²SCAN DFPT Γ-point phonons, permittivity and Born charges with their ground state (15 atoms, 50 k-points, further k-points of its own for the field's response): 70 s on 16 vCPUs (Intel Xeon).", "pydefect, finite-size charge corrections, 11 runs: 1 to 2 s each on 4 vCPUs (AMD EPYC), summing to 21 s.", "Its runs, timed or not, include those on the perfect crystal, and the semilocal search for the defect's structures."]}}